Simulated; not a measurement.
{"formula": "La2PdCu3", "space_group": "Fmmm", "property": "optical response and colour of a metal", "method": {"name": "r²SCAN", "program": "dft", "known_error": "In our tests on 21 metals, its reflectance near 633 nm missed the measured one by 4 percentage points in the median, but by 19 to 28 in copper, TiN and AuAl₂, and in an earlier test by 38 in VN."}, "notes": ["The spectrum is that of independent particles, without local fields or spin–orbit coupling. The free electrons' damping isn't calculated, but taken as 0.1 eV. The transitions between bands are smeared by 0.1 eV, and their lifetimes, which would smooth peaks and dips, are left out.", "A reflectance is a flat surface's at normal incidence, and the colour is that of its mirror reflection in daylight. They and ε are means over polarisations. The film is free-standing and has that mean ε, and the sunlight is AM1.5G. The sphere is far smaller than the wavelength, and a value for a range is a mean over photon energy. The dip is the lowest clear local minimum from 390 to 750 nm, and its place is only rough.", "r²SCAN puts the filled d bands of Cu too high, so any transitions from them begin too low, in a true metal by some tenths of an eV. r²SCAN misplaces the f levels of La, so the transitions from or to them are unreliable.", "The lowest plasmon is taken as the first energy at which ε₁ rises through zero with an ε₂ under 2, or under 5 if that zero is sharp. The strongest peak of energy loss can lie far higher. Over 8 eV ε₁ often grazes zero, so the plasmon can be many eV wide, and another zero could have counted. Its energy hasn't been tested against measurement."], "structure": {"cell": {"a": 7.745, "b": 8.699, "c": 15.032}, "sites": [["La", "8f", 0.25, 0.25, 0.25], ["La", "8g", 0.2484, 0, 0], ["Pd", "8i", 0, 0, 0.1667], ["Cu", "8i", 0, 0, 0.3374], ["Cu", "16m", 0, 0.2434, 0.4186]], "relaxed_in": "r²SCAN", "starting_structure": "a calculated one from the Alexandria database"}, "values": {"unscreened_plasma_energy_of_free_electrons_eV": 4.28, "least_unscreened_plasma_energy_over_polarisations_eV": 3.67, "polarisation_of_plasmon_and_onset": "along c", "lowest_plasmon_eV": 11.23, "interband_onset_eV": null, "reflectance_percent": {"450 nm": 49, "550 nm": 43, "633 nm": 53, "650 nm": 59}, "permittivity_at_633_nm": {"ε1": -4.4, "ε2": 7.7}, "dip_in_reflectance": {"wavelength_nm": 580, "reflectance_percent": 41}, "interband_ε2": {"0.5 eV": 42, "0.75 eV": 43, "1 eV": 43, "1.25 eV": 34, "1.5 eV": 18, "2 eV": 7.5, "3 eV": 11, "5 eV": 5.5}, "plasmonic_quality_−ε1/ε2_at_633_nm": 0.57, "colour_CIELAB": {"L*": 73, "a*": 5, "b*": -5, "C*": 7}, "sunlight_absorbed_by_an_opaque_piece_percent": 38, "daylight_through_a_10_nm_film_percent": 39, "width_of_hyperbolic_range_eV": 0.0, "absorption_of_a_small_sphere_in_water_um2_per_um3": {"400 to 700 nm": 22, "700 to 1350 nm": 4.9}, "mean_interband_ε2_from_800_to_2500_nm": 37}, "ground_state": {"method": "r²SCAN", "program": "dft", "energy_above_hull_meV_per_atom": 9, "magnetic_order": "none"}, "notes_on_the_results": {"notes": ["The free electrons' plasma energy is 4.28 eV (3.7 along a, 4.5 along b and 4.6 along c). The plasmon is given for light polarised along c, where the crystal conducts best. With the transitions between bands, the lowest plasmon lies at 11.23 eV, where that polarisation's ε₁ rises through zero and ε₂, with the free electrons' part, is 0.94.", "Up to 8 eV, the mean ε₂ of the transitions between bands has local peaks of 13 at 2.6 eV and 5.5 at 6.0 eV. For light polarised along c, the ε₂ of the transitions between bands is already over 1 at 0.3 eV, the lowest energy that is looked at, so no onset is given. A clear window, in which it stays under 1 just above the plasmon, is looked for only where the plasmon lies under 5 eV.", "At 633 nm, by axis, ε is −1.8 + 7.5i along a, −5.6 + 7.5i along b and −5.8 + 8.1i along c. Depending on the polarisation, it reflects 43% along a, 58% along b and 58% along c, a contrast of 15 points.", "Between 0.5 and 5 eV, a small sphere of it in water absorbs with its most prominent peak at 2.00 eV, where its cross-section for each volume is 26 μm² per μm³ and ε is −4.1 + 7.6i for the polarisation that absorbs most. By 5 eV that cross-section has risen further, to 96. The sphere's plasmon needs ε₁ near −3.5 and a small ε₂.", "From 2.03 eV to 3.35 eV, ε₁ is negative for one polarisation and positive for another. But to count as hyperbolic it has to be larger in size than ε₂ in both, and no such range is 0.05 eV wide. Within that stretch it comes nearest at 2.72 eV, where ε is 4.2 + 13i along a, −4.1 + 12i along b and −3.7 + 12i along c."]}, "run_times": {"this_property": ["r²SCAN single point with independent-particle optics (12 atoms, 256 k-points, 230 bands, k·p interpolation between the k-points): 3.7 min on 4 vCPUs (AMD EPYC)."]}}